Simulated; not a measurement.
{"formula": "Bi3RuO7", "space_group": "C222_1", "property": "phonon spectrum", "method": {"name": "harmonic phonons by finite displacements in r²SCAN", "program": "Our DFT code for the forces and phonopy 4.13 for the interpolation, with our own scripts for the force constants and sums", "known_error": "In our tests of r²SCAN, 11 of 136 crystals with a measured structure had an imaginary mode, and in 7 crystals whose lowest mode was at 20i to 73i cm⁻¹, VASP's lay within 9 cm⁻¹ of it."}, "notes": ["The force constants are from frozen waves at 6 distinct wavevectors, on a superlattice that is at least 13 Å across.", "The zone's boundary is listed only where a wave doubles the cell.", "The dispersion's lines are in the reciprocal axes of the conventional cell, and run from Γ up to the wave that doubles the primitive cell. A point with * is interpolated, which is least sure for the lowest branches, and can make a real mode imaginary. Without the LO–TO splitting, its longitudinal modes may be too low at ζ = 0, and any interpolated point is less sure.", "A negative frequency is an imaginary one.", "Wavevectors q are in the reciprocal axes of the conventional cell. After ≡ comes the shortest equivalent one.", "The vibrations are calculated without spin–orbit coupling, which can shift them with such heavy atoms.", "The remaining notes are on the crystal's structure and ground state.", "The magnetic orders were compared without spin–orbit coupling, which is strong on Ru, and can change which is lowest.", "r²SCAN can choose the wrong magnetic order, or give one to a crystal that really has none."], "caution": "Some of these results are doubtful; see the notes after them.", "values": {"has_imaginary_modes": true, "most_imaginary_frequency_cm-1": -145, "most_imaginary_at": "q = (1, 0, 0) ≡ (0, 1, 0)", "highest_frequency_cm-1": 713, "optical_frequencies_at_gamma_cm-1": [-121, -61, 33, 55, 57, 59, 69, 70, 79, 86, 90, 92, 93, 113, 123, 125, 138, 140, 142, 157, 159, 169, 179, 187, 194, 199, 226, 228, 242, 245, 252, 262, 269, 274, 282, 310, 312, 316, 319, 327, 334, 334, 347, 352, 358, 359, 364, 366, 397, 421, 432, 448, 468, 471, 499, 499, 501, 522, 527, 568, 580, 636, 712], "frequencies_at_zone_boundary_cm-1": {"q = (1, 0, 0) ≡ (0, 1, 0)": [-145, -19, 10, 44, 45, 57, 63, 67, 73, 74, 74, 84, 85, 101, 104, 108, 129, 129, 131, 139, 145, 146, 156, 161, 168, 172, 174, 181, 203, 214, 223, 225, 233, 245, 264, 266, 284, 285, 292, 306, 310, 318, 318, 320, 331, 344, 354, 378, 382, 391, 408, 413, 417, 432, 459, 461, 473, 497, 502, 530, 547, 567, 605, 610, 634, 703], "q = (1/2, 1/2, 0)": [-121, -36, 40, 49, 51, 51, 58, 61, 67, 73, 81, 84, 94, 98, 100, 110, 110, 118, 118, 126, 143, 151, 153, 156, 164, 170, 184, 192, 208, 222, 226, 236, 240, 253, 254, 272, 274, 294, 299, 309, 313, 323, 324, 342, 344, 350, 352, 368, 385, 389, 403, 412, 412, 434, 446, 460, 476, 499, 503, 513, 536, 566, 572, 621, 633, 708], "q = (0, 0, 1/2)": [10, 10, 49, 49, 55, 55, 61, 61, 77, 77, 92, 92, 100, 100, 107, 107, 111, 111, 136, 136, 147, 147, 159, 159, 178, 178, 191, 191, 220, 220, 236, 236, 253, 253, 268, 268, 289, 289, 294, 294, 311, 311, 325, 325, 353, 353, 357, 357, 362, 362, 405, 405, 432, 432, 455, 455, 485, 485, 500, 500, 555, 555, 588, 588, 679, 679], "q = (1, 0, 1/2) ≡ (0, 1, 1/2)": [30, 30, 49, 49, 68, 68, 75, 75, 76, 76, 81, 81, 98, 98, 112, 112, 124, 124, 140, 140, 147, 147, 151, 151, 168, 168, 189, 189, 204, 204, 216, 216, 235, 235, 251, 251, 282, 282, 300, 300, 315, 315, 335, 335, 346, 346, 379, 379, 379, 379, 391, 391, 420, 420, 463, 463, 501, 501, 546, 546, 554, 554, 578, 578, 679, 679], "q = (1/2, 1/2, 1/2)": [41, 41, 50, 50, 61, 61, 64, 64, 77, 77, 86, 86, 94, 94, 106, 106, 116, 116, 138, 138, 147, 147, 161, 161, 167, 167, 185, 185, 200, 200, 230, 230, 245, 245, 274, 274, 289, 289, 298, 298, 318, 318, 332, 332, 350, 350, 372, 372, 382, 382, 396, 396, 413, 413, 461, 461, 490, 490, 526, 526, 562, 562, 582, 582, 679, 679]}, "dispersion_cm-1": {"(ζ, 0, 0)": {"ζ = 0": [-121, -61, 0, 0, 0, 33, 55, 57, 59, 69, 70, 79, 86, 90, 92, 93, 113, 123, 125, 138, 140, 142, 157, 159, 169, 179, 187, 194, 199, 226, 228, 242, 245, 252, 262, 269, 274, 282, 310, 312, 316, 319, 327, 334, 334, 347, 352, 358, 359, 364, 366, 397, 421, 432, 448, 468, 471, 499, 499, 501, 522, 527, 568, 580, 636, 712], "ζ = 1/2*": [-129, -37, 31, 39, 44, 54, 58, 59, 67, 72, 78, 87, 89, 101, 107, 114, 119, 122, 125, 128, 140, 147, 150, 159, 171, 173, 184, 189, 204, 213, 229, 233, 252, 253, 257, 278, 282, 298, 298, 314, 314, 319, 322, 333, 345, 352, 366, 368, 373, 392, 397, 408, 412, 429, 446, 462, 492, 500, 500, 512, 538, 541, 569, 612, 653, 708], "ζ = 1": [-145, -19, 10, 44, 45, 57, 63, 67, 73, 74, 74, 84, 85, 101, 104, 108, 129, 129, 131, 139, 145, 146, 156, 161, 168, 172, 174, 181, 203, 214, 223, 225, 233, 245, 264, 266, 284, 285, 292, 306, 310, 318, 318, 320, 331, 344, 354, 378, 382, 391, 408, 413, 417, 432, 459, 461, 473, 497, 502, 530, 547, 567, 605, 610, 634, 703]}, "(0, ζ, 0)": {"ζ = 0": [-121, -61, 0, 0, 0, 33, 55, 57, 59, 69, 70, 79, 86, 90, 92, 93, 113, 123, 125, 138, 140, 142, 157, 159, 169, 179, 187, 194, 199, 226, 228, 242, 245, 252, 262, 269, 274, 282, 310, 312, 316, 319, 327, 334, 334, 347, 352, 358, 359, 364, 366, 397, 421, 432, 448, 468, 471, 499, 499, 501, 522, 527, 568, 580, 636, 712], "ζ = 1/2*": [-127, -43, -22, 41, 53, 55, 57, 62, 75, 76, 79, 84, 87, 90, 94, 105, 109, 122, 132, 134, 143, 145, 162, 162, 175, 177, 183, 198, 202, 214, 220, 224, 245, 259, 261, 268, 272, 276, 300, 302, 314, 326, 327, 332, 336, 345, 353, 361, 369, 379, 387, 412, 416, 427, 462, 464, 476, 492, 501, 511, 531, 538, 558, 609, 654, 708], "ζ = 1": [-145, -19, 10, 44, 45, 57, 63, 67, 73, 74, 74, 84, 85, 101, 104, 108, 129, 129, 131, 139, 145, 146, 156, 161, 168, 172, 174, 181, 203, 214, 223, 225, 233, 245, 264, 266, 284, 285, 292, 306, 310, 318, 318, 320, 331, 344, 354, 378, 382, 391, 408, 413, 417, 432, 459, 461, 473, 497, 502, 530, 547, 567, 605, 610, 634, 703]}, "(0, 0, ζ)": {"ζ = 0": [-121, -61, 0, 0, 0, 33, 55, 57, 59, 69, 70, 79, 86, 90, 92, 93, 113, 123, 125, 138, 140, 142, 157, 159, 169, 179, 187, 194, 199, 226, 228, 242, 245, 252, 262, 269, 274, 282, 310, 312, 316, 319, 327, 334, 334, 347, 352, 358, 359, 364, 366, 397, 421, 432, 448, 468, 471, 499, 499, 501, 522, 527, 568, 580, 636, 712], "ζ = 1/4*": [-83, 13, 29, 43, 53, 53, 55, 62, 67, 71, 71, 75, 92, 92, 99, 113, 115, 122, 129, 141, 143, 151, 153, 155, 175, 177, 183, 193, 206, 224, 241, 242, 246, 246, 258, 263, 276, 290, 297, 310, 313, 320, 326, 340, 348, 350, 354, 357, 363, 364, 374, 401, 426, 432, 451, 461, 472, 495, 499, 503, 533, 556, 573, 578, 641, 712], "ζ = 1/2": [10, 10, 49, 49, 55, 55, 61, 61, 77, 77, 92, 92, 100, 100, 107, 107, 111, 111, 136, 136, 147, 147, 159, 159, 178, 178, 191, 191, 220, 220, 236, 236, 253, 253, 268, 268, 289, 289, 294, 294, 311, 311, 325, 325, 353, 353, 357, 357, 362, 362, 405, 405, 432, 432, 455, 455, 485, 485, 500, 500, 555, 555, 588, 588, 679, 679]}}, "density_of_states": {"bin_width_cm-1": 40, "percent_of_modes": [2, 12, 10, 10, 7, 6, 6, 8, 8, 7, 4, 3, 5, 3, 3, 1, 1, 2], "percent_imaginary": 1.8}, "mean_frequency_cm-1": null, "zero_point_energy_meV_per_atom": null, "vibrational_entropy_J_per_K_mol_atoms": null, "isochoric_heat_capacity_J_per_K_mol_atoms": null}, "structure": {"cell": {"a": 7.784, "b": 10.733, "c": 7.5}, "sites": [["Bi", "4a", 0.0438, 0, 0], ["Bi", "8c", 0.2354, 0.2629, 0.7585], ["Ru", "4a", 0.5012, 0, 0], ["O", "4b", 0, 0.1358, 0.25], ["O", "4b", 0, 0.5527, 0.25], ["O", "4b", 0, 0.862, 0.25], ["O", "8c", 0.1684, 0.3715, 0.0389], ["O", "8c", 0.1983, 0.3816, 0.4671]], "relaxed_in": "r²SCAN", "starting_structure": "a calculated one from the Alexandria database"}, "ground_state": {"method": "r²SCAN", "program": "our DFT code", "energy_above_hull_meV_per_atom": 14, "magnetic_order": "antiferromagnetic"}, "notes_on_the_results": {"notes": ["No Born charges could be had, so the LO–TO splitting is left out near Γ, and the top of each band of modes may be too low. So may the highest frequency, and any gap between the bands may be too wide or not be real.", "There are imaginary modes at 3 of the 6 wavevectors that were calculated. The lowest calculated mode is 145i cm⁻¹ at the zone-boundary point q = (1, 0, 0) ≡ (0, 1, 0). It has 85% of its kinetic energy on O and 14% on Bi, and moves the atoms mostly along c. O moves furthest. So the crystal would distort at 0 K, unless zero-point motion prevents it. Heat can make such a structure stable, which harmonic phonons can't show.", "The sums over the modes don't count as values, since they need every mode to be real. With every imaginary mode, which is 1.8% of all, taken as a real one of the same size, the sums over the zone give a mean frequency of 268 cm⁻¹, a zero-point energy of 49.9 meV per atom, and at 298 K an entropy of 27.3 and a heat capacity of 21.0 J/(K·mol of atoms). The lowest gap in the spectrum runs from 436 to 444 cm⁻¹.", "The forces are those of its calculated antiferromagnetic order at 0 K.", "The remaining notes are on the crystal's structure and ground state.", "The ground state's band edges weren't searched for again with spin–orbit coupling, so its gap with that may be too wide.", "Without a U, the gap in r²SCAN of a compound with moments on an open d shell can be several times too narrow."]}, "run_times": {"this_property": ["Our DFT code, r²SCAN single point, 158 runs (spin-polarised): from 2.5 min (44 atoms, 128 k-points) to 13 min (88 atoms, 64 k-points) on 16 vCPUs, summing to 16 h.", "Our DFT code, PBEsol+U single point, 8 runs (44 atoms, spin-polarised): from 17 s (3×3×3 k-mesh) to 35 s (64 k-points) on 16 vCPUs (AMD EPYC), summing to 3.1 min.", "Our DFT code, PBEsol+U search for the lowest filling of the orbitals (44 atoms, 4 k-points, spin-polarised, light settings): 70 s on 4 vCPUs (AMD EPYC).", "Our DFT code, PBEsol+U relaxation (44 atoms, 36 k-points, spin-polarised, 7 steps): 50 s on 16 vCPUs (AMD EPYC).", "Our DFT code, PBEsol+U single point with band energies, 3 runs (44 atoms, 72 k-points, spin-polarised): from 45 s (bands at 10 k-points) to 2.0 min (bands at 73 k-points) on 16 vCPUs (AMD EPYC), summing to 4.2 min.", "phonopy, phonon spectrum and thermal properties from given force constants (22 atoms): 3 s on 4 vCPUs (AMD EPYC).", "phonopy, phonon density of states from given force constants (22 atoms): 2 s on 4 vCPUs (AMD EPYC).", "phonopy, phonon dispersion from given force constants (22 atoms): 2 s on 4 vCPUs (AMD EPYC).", "Together these used 253 vCPU-hours."]}}